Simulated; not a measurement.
{"subject": "Diffusion of C along the Σ11 (332)[1-10] symmetric tilt boundary of W (bcc)", "series": ["Solutes and the host's own atoms diffusing along the Σ11 (332)[1-10] symmetric tilt boundary of W (bcc), in which the moving element changes", "Diffusion of C along grain boundaries of W (bcc), in which the boundary changes", "Diffusion of C along the Σ11 (332)[1-10] symmetric tilt boundary of metals, in which the host changes"], "method": "Plane-wave PAW r²SCAN in our DFT code, at a cutoff of 390 eV, with no spin–orbit coupling, zero-point energy, tunnelling or entropy. The periodic cell has 152 sites and one defect, 10.4 Å from its images. Its size is fixed, as are the atoms at its second boundary, 13.1 Å away. The perfect crystal's cell has 128 sites, and meshes that are about as dense. A learned potential proposed the defect's forms and the hops between them, some of several atoms at once, within about 4.5 Å of the boundary. An optimiser of ours then relaxed on r²SCAN's forces the forms that might be lowest, and the forms and saddles of the lowest routes, aiming at 0.03 eV/Å, on 4 k-points and with a Gaussian smearing of 0.25 eV. Those runs had no spin. Hops in which atoms pass from site to site in a ring round the cell were left out. Each relaxed hop was traced from end to end, in steps that move no atom by more than about 1 Å, so a short one may have no points but its ends and its top. No frequencies were calculated. Each energy is a single point on 21 k-points, with a search for lower electronic states, extrapolated from a smearing of 0.15 eV. There the program solves a few k-points and interpolates to the rest, and the search's trials take a coarser mesh. The other methods are such single points on r²SCAN's deciding structures, on 21 k-points, scaled to their own volume of W: PBEsol (390 eV, lengths × 0.9952) and RPBE (390 eV, lengths × 1.0091). Lengths, charges and moments are r²SCAN's. A route is a chain of hops that carries C on without end, at least partly along the named direction, and its migration barrier is its highest point over that defect's lowest form. Each activation energy counts from the lowest state in its own cell, so where the boundary binds the mover it can have a higher one than the crystal and still carry more. An activation energy adds the cost of forming that defect from the lowest state of C in the same cell, with the host's atoms taken from or given to the perfect crystal. C was made to travel only as an interstitial.", "known_errors": "In random cases without a gap, a second search, twice as hard and on another potential, changed the easiest direction's value by 0.03 eV on average (2% of the mean value), and by over 0.1 eV in 4 of 32, and the other direction's by 0.02 eV on average (1% of the mean value), and by over 0.1 eV in 3 of 32. In tests, mostly of metals' grain boundaries, a new search in a cell of about twice the area changed the easiest direction's value by 0.15 eV on average (8% of the mean value), and by over 0.1 eV in 7 of 12, and the other direction's by 0.13 eV on average (6% of the mean value), and by over 0.1 eV in 3 of 11. One ordered boundary or interface at 0 K isn't a real one, which is more disordered and has many routes.", "lab_check": "This sort missed its lab check, of activation energies in metals. Differences between guests in one metal were off by 0.41 eV, or 148% of their measured size. Differences between metals' self-diffusion were off by 0.50 eV, or 54% of their measured size. Most guests' measurements are of the triple product, which includes segregation, and were compared with the route's top over the guest in the perfect crystal. The median of three of our higher-energy boundaries stood for a polycrystal. Each was taken in its easiest direction, though a real polycrystal needs the harder ones too.", "clean_boundary": {"method": "r²SCAN", "crystal": "bcc", "sigma": 11, "disorientation_deg": 50.48, "energy_J_m2": 2.578, "excess_volume_A": 0.26, "work_of_separation_J_m2": 5.22, "roomiest_hole_radius_A": 2.06, "roomiest_hole_radius_in_the_bulk_A": 1.77, "repeat_in_coincidence_cells": 1, "found_by": "A search of 6,143 trials on interatomic potentials, ranked by the learned PET-MAD, varied the grains' slide, the boundary's number of atoms and its repeat, at the crystal's composition. r²SCAN relaxed the lowest candidates, and this is the lowest of those that ended soundly, or the simplest that ties with it. Another form lies within 3% of its energy."}, "in_the_perfect_crystal": [{"defect": "C on a site", "searched": {"PET-MAD": {"starts": 5, "forms": 1}, "r²SCAN": {"forms": 1}}, "forms": [{"form": "A", "C": {"neighbours_A": {"W": [2.12, 2.14, 2.14, 2.14, 2.14]}, "next_atom_beyond_those_A": 3.44, "Voronoi_volume_A3": 13.2, "from_the_nearest_W_site_A": 1.32, "Bader_charge_e": -1.48}, "over_the_lowest_form_eV": {"r²SCAN": 0.0}}], "lowest_form_over_the_lowest_state_of_C_here_eV": {"r²SCAN": 1.44, "PBEsol": 1.27, "RPBE": 1.24}}, {"defect": "C as an interstitial", "searched": {"PET-MAD": {"starts": 18, "forms": 1, "paths": 8}, "r²SCAN": {"forms": 1, "paths": 1}}, "forms": [{"form": "A", "C": {"neighbours_A": {"W": [1.93, 1.93, 2.2, 2.2, 2.2, 2.2]}, "next_atom_beyond_those_A": 3.55, "Voronoi_volume_A3": 9.3, "Bader_charge_e": -1.72}, "over_the_lowest_form_eV": {"r²SCAN": 0.0}}], "lowest_form_over_the_lowest_state_of_C_here_eV": {"r²SCAN": 0.0, "PBEsol": 0.0, "RPBE": 0.0}, "main_hops": [{"hop": 1, "between_forms": ["A", "A"], "atoms_that_move_A": [["C", 1.58]], "C_at_the_top": {"neighbours_A": {"W": [1.98, 1.98, 1.98, 1.99]}, "next_atom_beyond_those_A": 2.84, "Voronoi_volume_A3": 10.2, "Bader_charge_e": -1.51}, "top_over_its_two_ends_eV": {"r²SCAN": [1.61, 1.61]}, "top_over_the_lowest_form_eV": {"r²SCAN": 1.61}}], "lowest_route_in_any_direction": {"hops_in_a_repeat": 2, "repeat_A": 3.17, "highest_hop": 1, "migration_barrier_eV": {"r²SCAN": 1.61, "PBEsol": 1.56, "RPBE": 1.48}}}], "at_the_boundary": [{"defect": "C on a site", "searched": {"PET-MAD": {"starts": 22, "forms": 8}, "r²SCAN": {"forms": 1}}, "forms": [{"form": "A", "C": {"height_A": 0.4, "neighbours_A": {"W": [2.17, 2.21, 2.23, 2.29, 2.33, 2.39]}, "next_atom_beyond_those_A": 3.21, "Voronoi_volume_A3": 12.9, "from_the_nearest_W_site_A": 1.32, "Bader_charge_e": -1.47}, "over_the_lowest_form_eV": {"r²SCAN": 0.0}}], "lowest_form_over_the_lowest_state_of_C_here_eV": {"r²SCAN": 2.29, "PBEsol": 2.35, "RPBE": 2.24}}, {"defect": "C as an interstitial", "searched": {"PET-MAD": {"starts": 98, "forms": 24, "paths": 1336}, "r²SCAN": {"forms": 15, "paths": 10, "further_tops_looked_at": 41}}, "forms": [{"form": "A", "C": {"height_A": 0.68, "neighbours_A": {"W": [2.09, 2.1, 2.11, 2.12, 2.19, 2.21]}, "next_atom_beyond_those_A": 3.4, "Voronoi_volume_A3": 10.1, "Bader_charge_e": -1.69}, "over_the_lowest_form_eV": {"r²SCAN": 0.0}}, {"form": "B", "C": {"height_A": 0.68, "neighbours_A": {"W": [2.07, 2.09, 2.16, 2.16, 2.17, 2.19]}, "next_atom_beyond_those_A": 3.43, "Voronoi_volume_A3": 10.3, "Bader_charge_e": -1.68}, "over_the_lowest_form_eV": {"r²SCAN": 0.11}}, {"form": "C", "C": {"height_A": 2.0, "neighbours_A": {"W": [2.08, 2.1, 2.13, 2.15, 2.16, 2.22]}, "next_atom_beyond_those_A": 3.38, "Voronoi_volume_A3": 10.2, "Bader_charge_e": -1.68}, "over_the_lowest_form_eV": {"r²SCAN": 0.26}}, {"form": "D", "C": {"height_A": 0.64, "neighbours_A": {"W": [2.03, 2.08, 2.08, 2.08, 2.09]}, "next_atom_beyond_those_A": 3.38, "Voronoi_volume_A3": 11.2, "Bader_charge_e": -1.55}, "over_the_lowest_form_eV": {"r²SCAN": 0.26}}, {"form": "E", "C": {"height_A": 2.01, "neighbours_A": {"W": [2.07, 2.09, 2.14, 2.17, 2.18, 2.19]}, "next_atom_beyond_those_A": 3.44, "Voronoi_volume_A3": 10.3, "Bader_charge_e": -1.67}, "host_atoms_well_off_their_sites": 1, "over_the_lowest_form_eV": {"r²SCAN": 0.32}}, {"form": "F", "C": {"height_A": 1.13, "neighbours_A": {"W": [1.94, 1.97, 2.12, 2.19, 2.21, 2.24]}, "next_atom_beyond_those_A": 3.36, "Voronoi_volume_A3": 9.5, "Bader_charge_e": -1.72}, "over_the_lowest_form_eV": {"r²SCAN": 1.89}}], "lowest_form_over_the_lowest_state_of_C_here_eV": {"r²SCAN": 0.0, "PBEsol": 0.0, "RPBE": 0.0}, "main_hops": [{"hop": 1, "between_forms": ["B", "A"], "atoms_that_move_A": [["C", 1.77]], "C_at_the_top": {"height_A": 0.62, "neighbours_A": {"W": [2.05, 2.11, 2.12]}, "next_atom_beyond_those_A": 2.52, "Voronoi_volume_A3": 11.8, "Bader_charge_e": -1.37}, "top_over_its_two_ends_eV": {"r²SCAN": [0.92, 1.02]}, "top_over_the_lowest_form_eV": {"r²SCAN": 1.02}}, {"hop": 2, "between_forms": ["A", "D"], "atoms_that_move_A": [["C", 1.89]], "C_at_the_top": {"height_A": 0.68, "neighbours_A": {"W": [1.98, 1.99, 2.19]}, "next_atom_beyond_those_A": 2.55, "Voronoi_volume_A3": 11.6, "Bader_charge_e": -1.39}, "top_over_its_two_ends_eV": {"r²SCAN": [1.31, 1.05]}, "top_over_the_lowest_form_eV": {"r²SCAN": 1.31}}, {"hop": 3, "between_forms": ["B", "D"], "atoms_that_move_A": [["C", 1.81]], "C_at_the_top": {"height_A": 0.08, "neighbours_A": {"W": [1.99, 2.0, 2.19, 2.29]}, "next_atom_beyond_those_A": 2.67, "Voronoi_volume_A3": 11.9, "Bader_charge_e": -1.43}, "top_over_its_two_ends_eV": {"r²SCAN": [1.23, 1.08]}, "top_over_the_lowest_form_eV": {"r²SCAN": 1.33}}, {"hop": 4, "between_forms": ["C", "E"], "atoms_that_move_A": [["C", 1.78]], "C_at_the_top": {"height_A": 2.03, "neighbours_A": {"W": [2.01, 2.04, 2.13]}, "next_atom_beyond_those_A": 2.63, "Voronoi_volume_A3": 11.8, "Bader_charge_e": -1.37}, "top_over_its_two_ends_eV": {"r²SCAN": [1.3, 1.24]}, "top_over_the_lowest_form_eV": {"r²SCAN": 1.56}}, {"hop": 5, "between_forms": ["C", "F"], "atoms_that_move_A": [["C", 1.67], ["W", 0.81]], "C_at_the_top": {"height_A": 1.35, "neighbours_A": {"W": [1.98, 2.0, 2.13, 2.16, 2.34]}, "next_atom_beyond_those_A": 2.9, "Voronoi_volume_A3": 11.1, "Bader_charge_e": -1.54}, "top_over_its_two_ends_eV": {"r²SCAN": [2.11, 0.47]}, "top_over_the_lowest_form_eV": {"r²SCAN": 2.36}}, {"hop": 6, "between_forms": ["F", "E"], "atoms_that_move_A": [["C", 1.65], ["W", 0.82]], "C_at_the_top": {"height_A": 1.39, "neighbours_A": {"W": [1.98, 2.0, 2.04, 2.11]}, "next_atom_beyond_those_A": 2.49, "Voronoi_volume_A3": 11.0, "Bader_charge_e": -1.52}, "top_over_its_two_ends_eV": {"r²SCAN": [0.56, 2.13]}, "top_over_the_lowest_form_eV": {"r²SCAN": 2.45}}], "lowest_route_along_[1-10]": {"hops_in_a_repeat": 3, "repeat_A": {"[1-10]": 4.48, "[11-3]": 0.0}, "highest_hop": 6, "migration_barrier_eV": {"r²SCAN": 2.45, "PBEsol": 2.51, "RPBE": 2.27}}, "lowest_route_along_[11-3]": {"hops_in_a_repeat": 6, "repeat_A": {"[1-10]": 0.0, "[11-3]": 5.26}, "highest_hop": 3, "migration_barrier_eV": {"r²SCAN": 1.33, "PBEsol": 1.39, "RPBE": 1.29}}}], "result": {"in the perfect crystal": {"carried_in_r²SCAN_by": "C as an interstitial", "activation_energy_eV": {"r²SCAN": 1.61, "PBEsol": 1.56, "RPBE": 1.48}}, "along [1-10]": {"carried_in_r²SCAN_by": "C as an interstitial", "activation_energy_eV": {"r²SCAN": 2.45, "PBEsol": 2.51, "RPBE": 2.27}}, "along [11-3]": {"carried_in_r²SCAN_by": "C as an interstitial", "activation_energy_eV": {"r²SCAN": 1.33, "PBEsol": 1.39, "RPBE": 1.29}}, "segregation_energy_eV_negative_if_bound": {"r²SCAN": -2.8, "PBEsol": -2.78, "RPBE": -2.59}, "easiest_top_over_the_lowest_state_in_the_perfect_crystal_eV": {"r²SCAN": -1.47, "PBEsol": -1.38, "RPBE": -1.3}, "easiest_direction_less_the_perfect_crystal_eV": {"r²SCAN": -0.27, "PBEsol": -0.17, "RPBE": -0.18}, "agreement": "The methods agree on the sign. In r²SCAN, PBEsol and RPBE the activation energy is lower along the boundary. They span 0.10 eV, or 37% of the largest.", "with_the_segregation_energy_counted": {"about": "That difference plus the segregation energy is the change in the activation energy of the flux of C, while it's dilute and in equilibrium with the perfect crystal. A strongly bound one soon fills its sites, and then gains less.", "easiest_direction_less_the_perfect_crystal_eV": {"r²SCAN": -3.08, "PBEsol": -2.94, "RPBE": -2.77}, "agreement": "The methods agree on the sign. In r²SCAN, PBEsol and RPBE that flux has a lower activation energy along the boundary. They span 0.31 eV, or 10% of the largest."}, "second_code": "On the same structures and the relaxations' k-points, r²SCAN gives the easiest route a migration barrier of 1.31 eV in our DFT code and 1.30 eV in VASP, 0% apart.", "log10_rates": {"about": "The common logarithm of (kT/h) exp(−E/kT), per second, with that activation energy as E. The prefactor is assumed, and entropies and correlation are left out, so it may be off by a few powers of ten.", "at_100_C": {"easiest direction": {"r²SCAN": -5.1, "PBEsol": -5.9, "RPBE": -4.5, "spread": 1.4}, "perfect crystal": {"r²SCAN": -8.9, "PBEsol": -8.2, "RPBE": -7.1, "spread": 1.8}}, "at_400_C": {"easiest direction": {"r²SCAN": 3.2, "PBEsol": 2.7, "RPBE": 3.5, "spread": 0.8}, "perfect crystal": {"r²SCAN": 1.1, "PBEsol": 1.5, "RPBE": 2.1, "spread": 1.0}}}}, "structures": {"of": "C as an interstitial, at the boundary, relaxed in r²SCAN", "cell_A": [[8.9633, 5.2552, 0.0], [-8.9633, 5.2552, 0.0], [0.0, 0.0, 26.1958]], "boundary_at_z_A": 13.1, "symbols": "W W W W W W W W W W W W W W W W W W W W W W W W W W W W W W W W W W W W W W W W W W W W W W W W W W W W W W W W W W W W W W W W W W W W W W W W W W W W W W W W W W W W W W W W W W W W W W W W W W W W W W W W W W W W W W W W W W W W W W W W W W W W W W W W W W W W W W W W W W W W W W W W W W W W W W W W C", "lowest_form_A": [[-4.38, 6.34, 0.64], [-2.14, 10.18, 1.0], [-4.33, 8.73, 1.9], [-0.15, 6.1, 24.29], [-2.34, 7.55, 25.2], [-0.1, 8.97, 25.56], [0.1, 1.09, 0.64], [2.34, 4.92, 1.0], [0.15, 3.47, 1.9], [4.33, 0.84, 24.29], [2.14, 2.29, 25.2], [4.38, 3.71, 25.56], [0.1, 6.34, 0.64], [2.34, 10.18, 1.0], [0.15, 8.73, 1.9], [4.33, 6.1, 24.29], [2.14, 7.55, 25.2], [4.38, 8.97, 25.56], [4.59, 6.34, 0.64], [6.82, 10.18, 1.0], [4.64, 8.73, 1.9], [8.81, 6.1, 24.29], [6.62, 7.55, 25.2], [8.86, 8.97, 25.56], [-2.1, 7.29, 2.47], [-4.35, 5.85, 3.19], [-2.1, 9.67, 3.82], [-4.35, 8.24, 4.53], [-2.11, 6.81, 5.18], [-4.35, 5.37, 5.86], [-2.11, 9.2, 6.54], [-4.36, 7.76, 7.21], [-2.12, 6.33, 7.89], [-4.37, 10.15, 8.53], [-2.11, 8.72, 9.24], [-4.37, 7.26, 9.88], [-2.14, 5.85, 10.62], [-4.26, 9.6, 11.12], [-2.15, 8.2, 12.08], [-4.42, 6.8, 12.46], [-0.1, 9.43, 13.74], [-2.34, 5.58, 14.11], [-0.15, 7.04, 15.01], [-2.36, 8.48, 15.59], [-0.12, 9.91, 16.3], [-2.37, 6.09, 16.94], [-0.13, 7.52, 17.65], [-2.37, 8.95, 18.3], [-0.14, 10.39, 18.98], [-2.38, 6.56, 19.66], [-0.14, 8.0, 20.33], [-2.38, 9.43, 21.01], [-0.14, 5.62, 21.66], [-2.38, 7.04, 22.38], [-0.14, 8.48, 23.01], [-2.38, 9.91, 23.73], [2.38, 2.03, 2.47], [0.13, 0.6, 3.19], [2.38, 4.42, 3.82], [0.13, 2.99, 4.54], [2.37, 1.55, 5.18], [0.13, 0.12, 5.86], [2.37, 3.94, 6.54], [0.12, 2.51, 7.22], [2.36, 1.07, 7.9], [0.12, 4.9, 8.55], [2.36, 3.46, 9.26], [0.11, 2.03, 9.9], [2.35, 0.6, 10.62], [0.06, 4.41, 11.18], [2.3, 3.03, 12.04], [0.07, 1.55, 12.46], [4.48, 4.08, 13.77], [2.15, 0.34, 14.09], [4.35, 1.75, 15.03], [2.13, 3.22, 15.59], [4.36, 4.66, 16.32], [2.11, 0.83, 16.93], [4.35, 2.26, 17.66], [2.11, 3.7, 18.3], [4.35, 5.13, 18.98], [2.1, 1.31, 19.66], [4.34, 2.75, 20.33], [2.1, 4.18, 21.01], [4.34, 0.36, 21.66], [2.1, 1.79, 22.38], [4.35, 3.22, 23.01], [2.1, 4.66, 23.73], [2.38, 7.29, 2.46], [0.13, 5.85, 3.19], [2.38, 9.67, 3.82], [0.14, 8.24, 4.54], [2.37, 6.81, 5.18], [0.13, 5.37, 5.86], [2.37, 9.2, 6.54], [0.12, 7.76, 7.22], [2.36, 6.33, 7.89], [0.12, 10.15, 8.55], [2.35, 8.71, 9.26], [0.1, 7.29, 9.9], [2.34, 5.83, 10.64], [0.11, 9.68, 11.19], [2.28, 8.31, 12.07], [0.08, 6.81, 12.46], [4.39, 9.4, 13.75], [2.14, 5.59, 14.14], [4.37, 7.03, 15.02], [2.11, 8.46, 15.57], [4.36, 9.9, 16.31], [2.11, 6.1, 16.94], [4.35, 7.52, 17.65], [2.11, 8.96, 18.3], [4.35, 10.39, 18.98], [2.1, 6.57, 19.66], [4.34, 8.0, 20.33], [2.1, 9.43, 21.01], [4.34, 5.62, 21.66], [2.1, 7.04, 22.38], [4.35, 8.48, 23.01], [2.1, 9.91, 23.73], [6.86, 7.29, 2.47], [4.61, 5.85, 3.19], [6.86, 9.67, 3.82], [4.62, 8.24, 4.54], [6.85, 6.81, 5.18], [4.61, 5.38, 5.86], [6.85, 9.2, 6.54], [4.6, 7.76, 7.22], [6.84, 6.33, 7.9], [4.6, 10.14, 8.55], [6.83, 8.72, 9.27], [4.59, 7.28, 9.9], [6.83, 5.86, 10.63], [4.59, 9.66, 11.2], [6.78, 8.21, 12.1], [4.48, 6.77, 12.46], [8.86, 9.43, 13.74], [6.64, 5.61, 14.12], [8.84, 7.04, 15.02], [6.6, 8.48, 15.59], [8.84, 9.91, 16.31], [6.6, 6.09, 16.94], [8.84, 7.52, 17.65], [6.59, 8.95, 18.3], [8.83, 10.39, 18.98], [6.59, 6.57, 19.66], [8.82, 8.0, 20.33], [6.58, 9.43, 21.01], [8.82, 5.62, 21.66], [6.58, 7.04, 22.38], [8.83, 8.48, 23.01], [6.58, 9.91, 23.73], [3.17, 5.02, 12.41]], "top_of_the_easiest_route_A": [[-4.38, 6.34, 0.64], [-2.14, 10.18, 1.0], [-4.33, 8.73, 1.9], [-0.15, 6.1, 24.29], [-2.34, 7.55, 25.2], [-0.1, 8.97, 25.56], [0.1, 1.09, 0.64], [2.34, 4.92, 1.0], [0.15, 3.47, 1.9], [4.33, 0.84, 24.29], [2.14, 2.29, 25.2], [4.38, 3.71, 25.56], [0.1, 6.34, 0.64], [2.34, 10.18, 1.0], [0.15, 8.73, 1.9], [4.33, 6.1, 24.29], [2.14, 7.55, 25.2], [4.38, 8.97, 25.56], [4.59, 6.34, 0.64], [6.82, 10.18, 1.0], [4.64, 8.73, 1.9], [8.81, 6.1, 24.29], [6.62, 7.55, 25.2], [8.86, 8.97, 25.56], [-2.09, 7.3, 2.47], [-4.35, 5.86, 3.19], [-2.09, 9.69, 3.81], [-4.34, 8.27, 4.53], [-2.1, 6.84, 5.18], [-4.34, 5.41, 5.86], [-2.1, 9.24, 6.52], [-4.34, 7.8, 7.21], [-2.1, 6.37, 7.88], [-4.36, 10.21, 8.54], [-2.1, 8.8, 9.18], [-4.35, 7.35, 9.89], [-2.1, 5.9, 10.54], [-4.38, 9.76, 11.18], [-2.14, 8.52, 11.8], [-4.21, 6.85, 12.49], [-0.11, 9.37, 13.75], [-2.34, 5.43, 14.26], [-0.14, 6.96, 15.05], [-2.4, 8.4, 15.56], [-0.15, 9.85, 16.31], [-2.4, 6.03, 16.96], [-0.15, 7.47, 17.65], [-2.4, 8.9, 18.29], [-0.16, 10.34, 18.98], [-2.4, 6.53, 19.66], [-0.15, 7.97, 20.34], [-2.39, 9.41, 21.01], [-0.15, 5.59, 21.66], [-2.39, 7.02, 22.38], [-0.14, 8.47, 23.01], [-2.39, 9.9, 23.73], [2.39, 2.04, 2.47], [0.14, 0.61, 3.19], [2.39, 4.44, 3.82], [0.14, 3.01, 4.54], [2.38, 1.58, 5.18], [0.15, 0.15, 5.86], [2.38, 3.98, 6.54], [0.15, 2.55, 7.22], [2.39, 1.12, 7.9], [0.14, 4.94, 8.55], [2.38, 3.52, 9.27], [0.14, 2.09, 9.9], [2.42, 0.66, 10.64], [0.14, 4.47, 11.21], [2.36, 2.98, 12.09], [0.1, 1.59, 12.47], [4.38, 4.15, 13.72], [2.12, 0.28, 14.08], [4.28, 1.73, 15.04], [2.1, 3.17, 15.58], [4.33, 4.61, 16.3], [2.08, 0.78, 16.94], [4.32, 2.22, 17.65], [2.09, 3.66, 18.3], [4.33, 5.09, 18.98], [2.09, 1.27, 19.66], [4.33, 2.71, 20.34], [2.09, 4.15, 21.01], [4.33, 0.34, 21.66], [2.09, 1.77, 22.38], [4.34, 3.21, 23.01], [2.09, 4.65, 23.73], [2.39, 7.3, 2.47], [0.14, 5.86, 3.19], [2.39, 9.69, 3.82], [0.15, 8.27, 4.53], [2.38, 6.84, 5.18], [0.14, 5.41, 5.86], [2.39, 9.24, 6.54], [0.15, 7.8, 7.21], [2.38, 6.38, 7.89], [0.15, 10.21, 8.54], [2.38, 8.78, 9.27], [0.13, 7.35, 9.88], [2.35, 5.91, 10.63], [0.17, 9.75, 11.2], [2.33, 8.25, 12.09], [0.02, 6.83, 12.45], [4.37, 9.39, 13.74], [2.14, 5.55, 14.07], [4.32, 6.98, 15.02], [2.09, 8.43, 15.58], [4.33, 9.85, 16.31], [2.09, 6.04, 16.94], [4.32, 7.47, 17.66], [2.09, 8.91, 18.3], [4.33, 10.35, 18.98], [2.09, 6.53, 19.66], [4.33, 7.97, 20.34], [2.09, 9.41, 21.01], [4.33, 5.59, 21.66], [2.09, 7.02, 22.38], [4.34, 8.46, 23.01], [2.09, 9.9, 23.73], [6.87, 7.3, 2.47], [4.62, 5.86, 3.19], [6.87, 9.69, 3.82], [4.62, 8.27, 4.53], [6.86, 6.84, 5.18], [4.62, 5.41, 5.86], [6.87, 9.23, 6.54], [4.62, 7.81, 7.22], [6.86, 6.39, 7.88], [4.62, 10.2, 8.55], [6.87, 8.77, 9.26], [4.6, 7.34, 9.9], [6.86, 5.95, 10.59], [4.63, 9.73, 11.19], [6.81, 8.28, 12.06], [4.58, 6.85, 12.47], [8.88, 9.34, 13.77], [6.61, 5.55, 14.1], [8.81, 6.95, 15.04], [6.57, 8.35, 15.62], [8.82, 9.85, 16.33], [6.56, 6.03, 16.94], [8.82, 7.46, 17.66], [6.57, 8.9, 18.31], [8.81, 10.35, 18.99], [6.57, 6.52, 19.66], [8.81, 7.97, 20.34], [6.57, 9.4, 21.02], [8.81, 5.59, 21.66], [6.57, 7.02, 22.38], [8.82, 8.47, 23.01], [6.58, 9.9, 23.73], [-2.04, 7.08, 13.18]]}, "run_times": ["search for forms and paths on the learned potential PET-MAD, 19 runs (128 to 153 atoms): 2 to 1,874 s each on 8 vCPUs (AMD EPYC, Intel Xeon).", "search for forms and paths on the learned potential PET-MAD (153 atoms): 3,034 s on 16 vCPUs (AMD EPYC).", "force constants on the learned potential PET-MAD, from which DFT's optimiser starts, 12 runs (152 to 153 atoms): 36 to 172 s each on 8 vCPUs (AMD EPYC, Intel Xeon).", "r²SCAN relaxations of forms, paths and saddles in our DFT code, 16 runs (152 to 153 atoms): 13 to 111 s each on one H100.", "r²SCAN single point, with a search for lower electronic states, in our DFT code, 15 runs (129 to 153 atoms): 33 to 62 s each on one H100.", "PBEsol stresses of the perfect crystal, for its lattice, in our DFT code (1 atoms): 4 s on 16 vCPUs (AMD EPYC).", "PBEsol single point, with a search for lower electronic states, in our DFT code, 6 runs (152 to 153 atoms): 24 to 30 s each on one H100.", "RPBE stresses of the perfect crystal, for its lattice, in our DFT code (1 atoms): 5 s on 16 vCPUs (AMD EPYC).", "RPBE single point, with a search for lower electronic states, in our DFT code, 6 runs (152 to 153 atoms): 24 to 32 s each on one H100.", "r²SCAN relaxations of forms, paths and saddles in our DFT code, 3 runs (128 to 129 atoms): 178 to 253 s each on 8 vCPUs (AMD EPYC).", "r²SCAN single point, with a search for lower electronic states, in our DFT code, 2 runs (128 atoms): 259 to 277 s each on 16 vCPUs (AMD EPYC).", "PBEsol single point, with a search for lower electronic states, in our DFT code, 3 runs (128 to 129 atoms): 14 to 18 s each on one H200.", "RPBE single point, with a search for lower electronic states, in our DFT code, 3 runs (128 to 129 atoms): 14 to 17 s each on one H200.", "r²SCAN single point, with a search for lower electronic states, in our DFT code (129 atoms): 34 s on one H200.", "PBEsol single point, with a search for lower electronic states, in our DFT code (128 atoms): 101 s on 16 vCPUs (AMD EPYC).", "RPBE single point, with a search for lower electronic states, in our DFT code (128 atoms): 89 s on 16 vCPUs (AMD EPYC)."]}